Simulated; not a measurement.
{"material": "amorphous Zn₅₀Sn₃₈Ga₁₂ oxide", "nominal_atomic_percent": {"Ga": 4.92, "O": 59.02, "Sn": 15.57, "Zn": 20.49}, "how_its_cells_were_made": "The learned potential PET-MAD-S 1.6 cooled 6 melts of about 100 atoms (starting temperature 3000 to 3500 K) at 67 to 78 K/ps, with its pressure corrected to DFT's, to 45% of their starting temperature, and then to 300 K in a few ps. VASP, in r²SCAN+rVV10 without spin, then relaxed each glass's atoms and volume at 0 K. Springs kept the hot anions from pairing. So fast a quench leaves more disorder than a real glass has, and the composition may really crystallise or unmix.", "cells": 6, "density": {"method": "The volume that VASP's r²SCAN+rVV10 gave after the learned potential's quench.", "known_error": "It was 4% from the measured density (root mean square) in 45 oxide glasses and dense films.", "g_per_cm3": 6.1}, "thermal_conductivity": {"method": "Calculated by the harmonic theory of Allen and Feldman, in r²SCAN+rVV10 without spin, by our plane-wave PAW DFT code. That relaxed each cell's atoms again at its volume, to 0.003 eV/Å, and found its force constants by perturbation theory, at 500 eV and Γ. They were interpolated to 4×4×4 wavevectors, with the long-ranged forces of the Born charges. A mode's diffusivity sums its couplings to the others by the heat flux, and we gave that sum's delta function a Gaussian's standard deviation of 0.98 to 1 meV, which is four spacings of the lower half of the modes. The modes have Bose–Einstein statistics, and the structure is frozen at every temperature. Anharmonicity, the long free paths of sound waves, any electrons' heat and a film's interfaces are left out.", "known_error": "It usually reads low, and it failed its check on films. For about 55 bulk oxide glasses at room temperature, it gave a median 0.8 of the measured value, and 0.65 to 1.1 for eight in ten. About a quarter of those were measured as diffusivities, which we multiplied by our own heat capacities. For 19 oxide and nitride films the median was 0.8 too, but that range was 0.5 to 1.6, and it predicted the changes between one laboratory's films no better than assuming none. In–Zn and In–Ga–Zn oxides read 0.45 to 0.75, and no oxide of Hf or Zr could be checked. Other temperatures are nearly unchecked, and the cold values can be much lower still, as Si₃N₄'s was at 100 K.", "numerical_tests": "In tests on three to fourteen oxide cells each, other k-points, a higher cutoff or HSE06 moved the value at 300 K by under 2%. Twice the atoms moved Al₂O₃'s by 2%, and SiO₂'s by −1 ± 8%. VASP's force constants, with our own sum, agreed within 3% in two cells.", "cautions": ["Some of these results are doubtful; see the notes after them."], "at_300_k_w_per_m_k": 0.839, "its_standard_error_over_the_cells": 0.007, "by_cell_at_300_k_w_per_m_k": {"1": 0.832, "2": 0.821, "3": 0.871, "4": 0.831, "5": 0.838, "6": 0.84}, "thermal_diffusivity_at_300_k_mm2_per_s": 0.318, "by_temperature_w_per_m_k": {"100 K": 0.47, "150 K": 0.619, "200 K": 0.72, "250 K": 0.79, "300 K": 0.839, "400 K": 0.898, "500 K": 0.93, "600 K": 0.949}, "notes_on_the_results": {"cautions": ["In cell 1, the Bragg reflections are near or over our limit for a glass, so there may be some crystalline order."]}}, "minimum_thermal_conductivity": {"method": "Cahill and Pohl's formula, for comparison, with the speeds of sound from Voigt's averages of VASP's r²SCAN+rVV10 elastic constants. For those a learned potential proposed how the ions follow a strain.", "known_error": "For about 75 oxides and nitrides, the value at 300 K was a median 1.0 times the measured one, and 0.7 to 1.6 for eight in ten. Such cells' Young's moduli average about a fifth under the measured ones, so the speeds are probably a tenth low.", "longitudinal_and_transverse_speeds_km_per_s": [5.3, 2.68], "at_300_k_w_per_m_k": 0.99, "at_high_temperature_w_per_m_k": 1.1}, "thermodynamics": {"method": "Our harmonic sums over the same r²SCAN+rVV10 modes of our DFT code, at constant volume.", "known_error": "They weren't checked against measurements. They leave out anharmonicity, expansion, the glass transition and the configurational entropy.", "heat_capacity_j_per_g_k": {"100 K": 0.192, "150 K": 0.28, "200 K": 0.347, "250 K": 0.396, "300 K": 0.432, "400 K": 0.478, "500 K": 0.503, "600 K": 0.518}, "vibrational_entropy_at_300_k_j_per_k_and_mole_of_atoms": 21.3, "zero_point_energy_mev_per_atom": 64.1}, "vibrations": {"method": "Our sums over the same harmonic r²SCAN+rVV10 modes and Allen–Feldman diffusivities of our DFT code, with the cells pooled. A participation ratio is 1 where all atoms share a mode's energy equally.", "known_error": "They weren't checked against measurements. In four cells of various glasses, VASP's wavenumbers agreed within about 5 cm⁻¹ (root mean square). So small a cell describes the lowest band poorly, and overstates a localised mode's participation ratio.", "columns": ["per cent of the modes", "their mean diffusivity in mm²/s", "per cent of the conductivity at 300 K", "their mean participation ratio at Γ", "per cent of the infrared intensity at Γ, by the Born charges of every cell"], "by_wavenumber_per_cm": {"0 to 50": [1.6, 0.934, 6.0, 0.17, 0.3], "50 to 100": [8.7, 0.464, 16.3, 0.27, 1.2], "100 to 150": [12.1, 0.398, 18.9, 0.33, 2.3], "150 to 200": [10.0, 0.389, 14.9, 0.38, 4.0], "200 to 250": [8.9, 0.334, 10.9, 0.4, 5.6], "250 to 300": [8.2, 0.249, 7.2, 0.39, 7.4], "300 to 350": [5.9, 0.194, 3.8, 0.31, 10.4], "350 to 400": [5.7, 0.203, 3.6, 0.25, 11.0], "400 to 450": [5.8, 0.222, 3.7, 0.24, 15.1], "450 to 500": [6.1, 0.247, 4.0, 0.26, 11.5], "500 to 550": [6.1, 0.247, 3.7, 0.25, 9.8], "550 to 600": [5.8, 0.222, 2.9, 0.24, 8.0], "600 to 650": [5.4, 0.204, 2.2, 0.2, 6.2], "650 to 700": [4.7, 0.153, 1.3, 0.15, 3.4], "700 to 750": [3.2, 0.085, 0.4, 0.08, 2.4], "750 to 800": [1.6, 0.044, 0.1, 0.04, 1.3], "800 to 850": [0.1, 0.003, 0.0, 0.02, 0.1], "850 to 900": [0.1, 0.005, 0.0, 0.02, 0.1]}}, "dielectric_response": {"method": "Perturbation theory in r²SCAN+rVV10 by our DFT code, on a shifted 2×2×2 mesh, with the ions' part from the harmonic modes at Γ. One soft mode can dominate that part in a cell, so these are medians over every cell.", "known_error": "These weren't themselves checked against measurements. In 356 oxide cells both constants were a median 2% above those of a method in VASP, whose static constant erred by about 25% against measured oxides. That one was 1.6 to 1.8 times too high for five of nine films with much La or Zr, and only 0.4 to 0.6 of the four highest measured constants, those of Nb₂O₅, SrTa₂O₆, LaLuO₃ and a bismuth borate.", "electronic_dielectric_constant": 4.18, "static_dielectric_constant": 14.9, "mean_born_charges_e": {"Ga": 3.01, "O": -2.06, "Sn": 3.98, "Zn": 2.19}}, "run_times": ["r²SCAN+rVV10 relaxation, perturbation theory with a field and Allen–Feldman sums in our DFT code, 6 runs (98 to 102 atoms): 586 to 878 s each on 16 vCPUs (AMD EPYC)."]}